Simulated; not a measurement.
{"material": "Pt₃Ga on AlGaAs₂(001)", "family": "metallic compounds on III–V and II–VI semiconductors", "design": {"semiconductor": "AlGaAs2", "face": "(001)", "contact": "Pt3Ga"}, "name": "Pt₃Ga on AlGaAs₂(001)", "semiconductor": "AlGaAs2", "semiconductor_face": "(001)", "contact": "Pt3Ga", "contact_structure": "relaxed from COD 1523390", "contact_space_group": "P4/mbm", "spin": "none, so any magnetic order is left out", "terminating_element": null, "segregated_element": null, "method": "Periodic cells of alternating semiconductor and contact, each with two interfaces and its own orientation of the contact, which takes the strain. The learned potential PET-MAD chose each cell's endings and arrangement. Our DFT code then relaxed all but the semiconductor's middle in r²SCAN (PAW, 480 eV). A barrier joins r²SCAN's Fermi level to the bulk's HSE06 band edges through the electrostatic potential in that middle, with spin–orbit coupling in the valence edge. It and the interface energy are means of the cell's two interfaces. The interface energy is against the bulk semiconductor and the strained contact, whose strain energy is the learned potential's, at the chemical potentials given, which are in the middle of any range that is left free, and against the pure element for any added atoms. That with no reservoir has each cell at the potentials that favour it least, of those that the two crystals allow with the difference between the two mixed elements held as given. A relaxation has settled once its forces are under 0.12 eV/Å and the next step promises under 0.03 eV, or once they are under 0.35 eV/Å and two steps have gained under 0.03 eV.", "check_against_measurements": {"summary": "This method failed its comparison with measurements on such contacts. Against 47 published barriers of cleanly laid contacts on III–V crystals, nearly all pure metals and two on an antimony-covered face, it was 0.30 eV off (root mean square), and 0.19 eV too low on average. The difference between two contacts on one crystal was 0.22 eV off, which is worse than the 0.17 eV of predicting none, though the difference between two semiconductors under one metal did beat that. These compounds, the ordered alloys and interface energies are unchecked. So these values are this method's, and aren't known to be a real contact's.", "properties": {}}, "notes": ["arsenic's chemical potential is against its layers as r²SCAN relaxed them, which lie much further apart than in grey arsenic", "every interface is clean and at 0 K; the search lets the outer 3 to 4 Å of each crystal mix, which for a reactive metal can take up most or all of the contact, as that may be only 11 Å thick", "the search is short and can miss the lowest arrangement, and the barriers have no image lowering or band bending", "the k-mesh is shifted to leave out the zone's centre, so states at a band's very edge aren't sampled; a negative barrier means that the Fermi level lies in the band, and its size is rough", "VASP supplied the band edges' small steps from the k-mesh to the true extrema, and the spin–orbit shift", "the two mixed elements' chemical potentials differ as the energies of formation of AlAs and GaAs do, or as nearly as the contact allows", "AlGaAs₂ is an ordered crystal, which stands for the alloy with equal parts", "a parent compound's calculated gap is 0.2 to 0.4 eV too narrow, so this crystal's is probably narrower than the real alloy's"], "caution": "Some of these results are doubtful; see the notes after them.", "electron_barrier_eV": 0.94, "hole_barrier_eV": 0.8, "hse06_band_gap_eV": 1.74, "interface_energy_J_per_m2": 0.04, "interface_energy_with_no_reservoir_J_per_m2": 0.43, "values_are": "means over the cells", "cells_without_a_result": 0, "barrier_standard_error_eV": 0.1, "barrier_standard_error_is": "from the 0.14 eV by which such a contact's cells usually scatter", "chemical_potentials_against_the_elements_eV": {"Al": -0.79, "Ga": -0.45, "As": -0.45, "Pt": -0.49}, "cells": [{"contact_face": "(110)", "contact_strains_percent": [3.2, 1.5], "area_angstrom2": 64.5, "formula": "Al23As32Ga29Pt42", "electron_barrier_eV": 1.01, "hole_barrier_eV": 0.73, "interface_energy_J_per_m2": -0.04, "rough_electron_barriers_at_the_semiconductors_upper_and_lower_faces_from_the_field_in_its_middle_eV": [0.94, 1.07], "k_mesh": [4, 4, 1], "largest_force_eV_per_angstrom": 0.109, "relaxation_settled": true, "thickest_mixed_layer_angstrom": 2.4, "contact_atoms": 54, "contact_atoms_over_3.6_angstrom_from_the_semiconductors": 24, "structure_from_the_learned_potential": {"lattice_angstrom": [[8.029, 0.0, 0.0], [0.0, 8.029, 0.0], [-3.828, 3.934, 37.602]], "species": ["Ga", "Ga", "Ga", "Ga", "Pt", "Pt", "Pt", "Pt", "Al", "Pt", "Pt", "Ga", "Pt", "Al", "Al", "Pt", "Pt", "Al", "Pt", "Pt", "Al", "As", "As", "As", "As", "Ga", "Ga", "Ga", "Ga", "As", "As", "As", "As", "Al", "Al", "Al", "Al", "As", "As", "As", "As", "Ga", "Ga", "Ga", "Ga", "As", "As", "As", "As", "Al", "Al", "Al", "Al", "As", "As", "As", "As", "Ga", "Ga", "Ga", "Ga", "As", "As", "As", "As", "Al", "Al", "Al", "Al", "As", "As", "As", "As", "Ga", "Ga", "Ga", "Ga", "As", "As", "As", "As", "Al", "Al", "Al", "Al", "Pt", "Pt", "Al", "Pt", "Pt", "Pt", "Pt", "Pt", "Al", "Ga", "Pt", "Pt", "Pt", "Pt", "Ga", "Ga", "Ga", "Pt", "Pt", "Pt", "Pt", "Pt", "Pt", "Pt", "Pt", "Ga", "Ga", "Ga", "Ga", "Pt", "Pt", "Pt", "Pt", "Pt", "Pt", "Pt", "Pt", "Pt", "Pt", "Pt", "Pt"], "cartesian_positions_angstrom": [[3.942, 3.95, -13.921], [7.872, 7.807, -13.887], [3.911, 8.002, -13.715], [8.017, 4.384, -13.618], [1.906, 6.179, -13.459], [2.226, 1.923, -13.391], [5.884, 5.839, -13.322], [5.505, 1.944, -13.2], [7.858, 1.947, -12.212], [2.652, 4.17, -11.769], [7.916, 6.912, -11.61], [1.918, 0.186, -11.573], [3.867, 6.656, -11.506], [5.214, 4.158, -11.463], [5.82, 0.143, -11.238], [7.921, 4.182, -11.119], [3.758, 1.746, -11.039], [1.834, 5.825, -10.072], [6.26, 2.278, -10.033], [5.98, 6.01, -9.916], [1.739, 2.693, -10.002], [4.256, 1.941, -8.599], [3.936, 6.032, -8.601], [7.955, 5.982, -8.473], [0.037, 2.05, -8.406], [4.006, 4.006, -7.198], [4.032, 7.99, -7.14], [0.015, 8.004, -7.078], [8.008, 4.028, -6.981], [6.022, -0.003, -5.676], [5.962, 4.016, -5.663], [2.037, 0.004, -5.681], [2.042, 4.013, -5.669], [6.022, 6.022, -4.256], [6.022, 2.007, -4.256], [2.007, 6.022, -4.256], [2.007, 2.007, -4.256], [0.0, 6.022, -2.844], [0.0, 2.007, -2.844], [4.015, 6.022, -2.844], [4.015, 2.007, -2.844], [0.0, 0.0, -1.422], [0.0, 4.015, -1.422], [4.015, 0.0, -1.422], [4.015, 4.015, -1.422], [6.022, 0.0, 0.0], [6.022, 4.015, 0.0], [2.007, 0.0, 0.0], [2.007, 4.015, 0.0], [6.022, 6.022, 1.411], [6.022, 2.007, 1.411], [2.007, 6.022, 1.411], [2.007, 2.007, 1.411], [0.0, 6.022, 2.822], [0.0, 2.007, 2.822], [4.015, 6.022, 2.822], [4.015, 2.007, 2.822], [0.0, 0.0, 4.245], [0.0, 4.015, 4.245], [4.015, 0.0, 4.245], [4.015, 4.015, 4.245], [6.025, 0.001, 5.671], [6.021, 4.009, 5.666], [2.006, -0.001, 5.691], [2.008, 4.006, 5.664], [6.036, 6.018, 7.067], [6.018, 2.007, 7.081], [2.006, 5.999, 7.083], [1.983, 2.021, 7.098], [4.034, 5.931, 8.479], [4.008, 1.978, 8.502], [8.027, 6.013, 8.499], [8.002, 2.082, 8.515], [4.046, 7.942, 9.848], [0.042, 0.026, 9.845], [4.074, 3.953, 9.966], [8.012, 4.067, 10.017], [6.038, 0.009, 11.259], [2.027, 0.123, 11.308], [2.062, 4.032, 11.297], [6.016, 4.009, 11.522], [2.279, 5.887, 12.869], [2.068, 2.14, 12.87], [5.732, 6.224, 12.932], [6.014, 1.83, 12.956], [0.326, 7.516, 13.091], [5.992, 4.066, 14.185], [0.01, 5.512, 14.435], [0.064, 1.994, 14.429], [3.982, 1.86, 14.478], [6.114, 7.978, 14.718], [2.046, 3.988, 14.711], [3.926, 6.142, 14.711], [2.141, 7.981, 14.724], [4.143, 3.916, 16.25], [6.059, 2.229, 16.41], [6.6, 5.766, 16.459], [1.515, 6.126, 16.46], [2.048, 1.715, 16.464], [4.26, 0.106, 16.522], [0.154, 3.736, 16.542], [7.954, 0.092, 16.522], [4.068, 5.926, 17.782], [0.052, 1.926, 18.351], [2.108, 7.905, 18.465], [6.066, 4.004, 18.502], [6.098, 7.911, 18.292], [2.073, 4.002, 18.286], [4.071, 1.976, 18.341], [0.064, 5.968, 18.876], [4.072, 0.032, 20.158], [4.089, 3.871, 20.208], [0.07, 3.818, 20.239], [0.108, 0.073, 20.281], [2.037, 2.016, 20.256], [6.123, 1.868, 20.258], [5.554, 6.018, 20.291], [2.59, 5.912, 20.297], [0.06, 5.969, 21.78], [4.068, 1.904, 22.054], [6.064, 7.924, 22.208], [2.025, 3.995, 22.231], [2.11, 7.912, 22.137], [6.08, 4.01, 22.11], [0.072, 1.945, 22.214], [4.036, 6.033, 22.816]]}, "structure_relaxed_in_r2scan": {"lattice_angstrom": [[8.029, 0.0, 0.0], [0.0, 8.029, 0.0], [-3.834, 3.947, 37.607]], "species": ["Ga", "Ga", "Ga", "Ga", "Pt", "Pt", "Pt", "Pt", "Al", "Pt", "Pt", "Ga", "Pt", "Al", "Al", "Pt", "Pt", "Al", "Pt", "Pt", "Al", "As", "As", "As", "As", "Ga", "Ga", "Ga", "Ga", "As", "As", "As", "As", "Al", "Al", "Al", "Al", "As", "As", "As", "As", "Ga", "Ga", "Ga", "Ga", "As", "As", "As", "As", "Al", "Al", "Al", "Al", "As", "As", "As", "As", "Ga", "Ga", "Ga", "Ga", "As", "As", "As", "As", "Al", "Al", "Al", "Al", "As", "As", "As", "As", "Ga", "Ga", "Ga", "Ga", "As", "As", "As", "As", "Al", "Al", "Al", "Al", "Pt", "Pt", "Al", "Pt", "Pt", "Pt", "Pt", "Pt", "Al", "Ga", "Pt", "Pt", "Pt", "Pt", "Ga", "Ga", "Ga", "Pt", "Pt", "Pt", "Pt", "Pt", "Pt", "Pt", "Pt", "Ga", "Ga", "Ga", "Ga", "Pt", "Pt", "Pt", "Pt", "Pt", "Pt", "Pt", "Pt", "Pt", "Pt", "Pt", "Pt"], "cartesian_positions_angstrom": [[3.947, 3.907, -13.944], [7.841, 7.729, -13.902], [3.891, 7.993, -13.732], [7.99, 4.352, -13.713], [1.847, 6.147, -13.458], [2.253, 1.947, -13.393], [5.901, 5.773, -13.275], [5.471, 1.906, -13.234], [7.819, 1.917, -12.256], [2.649, 4.204, -11.768], [7.898, 7.0, -11.558], [1.935, 0.241, -11.561], [3.854, 6.69, -11.531], [5.192, 4.146, -11.42], [5.78, 0.194, -11.276], [7.852, 4.209, -11.239], [3.769, 1.818, -10.973], [1.857, 5.84, -10.078], [6.318, 2.287, -9.974], [5.938, 6.055, -9.902], [1.618, 2.716, -10.124], [4.319, 1.916, -8.574], [3.896, 5.986, -8.57], [7.965, 6.01, -8.519], [0.107, 2.066, -8.367], [4.021, 3.968, -7.187], [4.047, 7.956, -7.139], [0.033, 8.006, -7.084], [8.01, 4.06, -6.998], [6.038, -0.005, -5.682], [5.974, 4.02, -5.662], [2.048, 0.002, -5.68], [2.045, 4.015, -5.672], [6.022, 6.022, -4.256], [6.022, 2.007, -4.256], [2.007, 6.022, -4.256], [2.007, 2.007, -4.256], [0.0, 6.022, -2.844], [0.0, 2.007, -2.844], [4.015, 6.022, -2.844], [4.015, 2.007, -2.844], [0.0, 0.0, -1.422], [0.0, 4.015, -1.422], [4.015, 0.0, -1.422], [4.015, 4.015, -1.422], [6.022, 0.0, 0.0], [6.022, 4.015, 0.0], [2.007, 0.0, 0.0], [2.007, 4.015, 0.0], [6.022, 6.022, 1.411], [6.022, 2.007, 1.411], [2.007, 6.022, 1.411], [2.007, 2.007, 1.411], [0.0, 6.022, 2.822], [0.0, 2.007, 2.822], [4.015, 6.022, 2.822], [4.015, 2.007, 2.822], [0.0, 0.0, 4.245], [0.0, 4.015, 4.245], [4.015, 0.0, 4.245], [4.015, 4.015, 4.245], [6.025, 0.002, 5.668], [6.02, 4.012, 5.66], [2.005, 0.002, 5.691], [2.008, 4.011, 5.657], [6.034, 6.018, 7.074], [6.021, 2.012, 7.084], [2.007, 5.998, 7.091], [1.985, 2.029, 7.104], [4.034, 5.946, 8.49], [4.013, 1.989, 8.504], [8.026, 6.009, 8.506], [8.002, 2.087, 8.527], [4.05, 7.959, 9.859], [0.031, 0.023, 9.851], [4.065, 3.962, 9.972], [8.006, 4.072, 10.036], [6.037, 0.01, 11.264], [2.015, 0.136, 11.302], [2.056, 4.041, 11.307], [6.008, 4.023, 11.536], [2.286, 5.88, 12.9], [2.077, 2.132, 12.873], [5.697, 6.228, 12.929], [6.015, 1.825, 12.959], [0.352, 7.516, 13.102], [6.04, 4.068, 14.172], [0.007, 5.532, 14.46], [0.082, 1.989, 14.439], [3.981, 1.842, 14.449], [6.117, 7.964, 14.717], [2.048, 3.996, 14.686], [3.931, 6.151, 14.714], [2.156, 8.012, 14.748], [4.101, 3.899, 16.285], [6.026, 2.228, 16.396], [6.593, 5.78, 16.454], [1.525, 6.128, 16.455], [2.095, 1.729, 16.503], [4.267, 0.13, 16.547], [0.168, 3.737, 16.543], [7.96, 0.097, 16.517], [4.062, 5.943, 17.768], [0.043, 1.932, 18.306], [2.083, 7.899, 18.475], [6.058, 4.008, 18.463], [6.106, 7.911, 18.312], [2.089, 3.999, 18.292], [4.087, 1.974, 18.432], [0.065, 5.943, 18.85], [4.052, -0.013, 20.156], [4.097, 3.886, 20.202], [0.048, 3.81, 20.243], [0.11, 0.072, 20.265], [1.942, 2.003, 20.271], [6.212, 1.889, 20.275], [5.557, 6.001, 20.292], [2.57, 5.894, 20.297], [0.05, 5.977, 21.726], [4.066, 1.907, 21.951], [6.05, 7.918, 22.187], [2.016, 3.986, 22.218], [2.126, 7.895, 22.152], [6.076, 4.017, 22.144], [0.067, 1.933, 22.298], [4.038, 5.993, 22.806]]}}, {"contact_face": "(001)", "contact_strains_percent": [3.2, 3.2], "area_angstrom2": 64.5, "formula": "Al22As32Ga32Pt42", "electron_barrier_eV": 0.87, "hole_barrier_eV": 0.87, "interface_energy_J_per_m2": 0.11, "rough_electron_barriers_at_the_semiconductors_upper_and_lower_faces_from_the_field_in_its_middle_eV": [0.95, 0.8], "k_mesh": [4, 4, 1], "largest_force_eV_per_angstrom": 0.106, "relaxation_settled": true, "thickest_mixed_layer_angstrom": 0.0, "contact_atoms": 58, "contact_atoms_over_3.6_angstrom_from_the_semiconductors": 38, "structure_from_the_learned_potential": {"lattice_angstrom": [[8.029, 0.0, 0.0], [0.0, 8.029, 0.0], [-1.99, 1.95, 38.259]], "species": ["Pt", "Pt", "Pt", "Pt", "Pt", "Pt", "Pt", "Pt", "Ga", "Ga", "Ga", "Ga", "Pt", "Pt", "Pt", "Pt", "Pt", "Al", "Al", "Al", "Al", "Al", "As", "As", "As", "As", "Ga", "Ga", "Ga", "Ga", "As", "As", "As", "As", "Al", "Al", "Al", "Al", "As", "As", "As", "As", "Ga", "Ga", "Ga", "Ga", "As", "As", "As", "As", "Al", "Al", "Al", "Al", "As", "As", "As", "As", "Ga", "Ga", "Ga", "Ga", "As", "As", "As", "As", "Al", "Al", "Al", "Al", "As", "As", "As", "As", "Ga", "Ga", "Ga", "Ga", "As", "As", "As", "As", "Al", "Al", "Al", "Al", "Al", "Pt", "Pt", "Pt", "Pt", "Pt", "Ga", "Ga", "Ga", "Ga", "Pt", "Pt", "Pt", "Pt", "Pt", "Pt", "Pt", "Pt", "Ga", "Ga", "Ga", "Ga", "Pt", "Pt", "Pt", "Pt", "Pt", "Pt", "Pt", "Pt", "Pt", "Pt", "Pt", "Pt", "Pt", "Pt", "Pt", "Pt", "Ga", "Ga", "Ga", "Ga"], "cartesian_positions_angstrom": [[4.022, 0.007, -14.108], [0.01, 4.021, -14.052], [0.012, 8.038, -13.801], [4.024, 4.022, -13.798], [6.014, 6.034, -13.891], [2.023, 6.033, -13.821], [6.015, 2.007, -13.816], [2.029, 2.007, -13.89], [-0.028, 5.943, -12.301], [8.059, 2.11, -12.304], [4.033, 5.923, -12.17], [3.996, 2.126, -12.168], [2.543, 8.038, -11.754], [5.481, 0.005, -11.75], [6.113, 4.029, -11.639], [1.909, 4.021, -11.639], [8.026, 8.042, -10.839], [8.026, 4.022, -10.136], [2.065, 6.175, -10.129], [5.959, 6.176, -10.114], [5.964, 1.872, -10.129], [2.068, 1.868, -10.118], [0.0, 6.066, -8.57], [8.029, 1.97, -8.572], [4.018, 2.005, -8.562], [4.01, 6.026, -8.562], [4.017, 4.016, -7.172], [4.016, 8.03, -7.176], [8.033, 4.02, -7.026], [8.03, 8.034, -6.985], [5.983, 0.0, -5.674], [5.992, 4.015, -5.681], [2.049, 0.001, -5.675], [2.043, 4.014, -5.68], [6.022, 6.022, -4.256], [6.022, 2.007, -4.256], [2.007, 6.022, -4.256], [2.007, 2.007, -4.256], [0.0, 6.022, -2.844], [0.0, 2.007, -2.844], [4.015, 6.022, -2.844], [4.015, 2.007, -2.844], [0.0, 0.0, -1.422], [0.0, 4.015, -1.422], [4.015, 0.0, -1.422], [4.015, 4.015, -1.422], [6.022, 0.0, 0.0], [6.022, 4.015, 0.0], [2.007, 0.0, 0.0], [2.007, 4.015, 0.0], [6.022, 6.022, 1.411], [6.022, 2.007, 1.411], [2.007, 6.022, 1.411], [2.007, 2.007, 1.411], [0.0, 6.022, 2.822], [0.0, 2.007, 2.822], [4.015, 6.022, 2.822], [4.015, 2.007, 2.822], [0.0, 0.0, 4.245], [0.0, 4.015, 4.245], [4.015, 0.0, 4.245], [4.015, 4.015, 4.245], [6.024, -0.006, 5.678], [6.023, 4.012, 5.673], [2.006, -0.005, 5.679], [2.007, 4.012, 5.673], [1.998, 2.007, 7.081], [6.026, 6.015, 7.082], [6.027, 2.006, 7.078], [1.998, 6.014, 7.083], [4.014, 2.041, 8.493], [4.013, 5.972, 8.498], [8.026, 5.98, 8.514], [8.026, 2.034, 8.511], [4.012, 8.023, 9.804], [-0.001, 8.022, 9.851], [4.014, 4.004, 9.995], [0.001, 4.006, 10.002], [2.014, 3.998, 11.386], [6.017, 4.001, 11.385], [2.044, 8.014, 11.396], [5.98, 8.009, 11.392], [2.141, 2.052, 12.954], [5.884, 5.944, 12.954], [2.155, 5.942, 12.942], [5.875, 2.05, 12.939], [-0.002, 8.008, 12.967], [4.014, 8.009, 13.656], [8.019, 1.89, 14.471], [8.036, 6.099, 14.473], [4.008, 2.517, 14.577], [4.017, 5.47, 14.579], [1.904, 4.023, 15.002], [6.125, 3.968, 15.0], [6.101, 8.043, 15.13], [1.924, 7.973, 15.131], [6.014, 2.005, 16.729], [2.009, 2.0, 16.639], [6.015, 5.994, 16.644], [2.011, 5.993, 16.733], [-0.001, 4.001, 16.623], [-0.005, 8.015, 16.878], [4.013, 8.015, 16.645], [4.013, 3.996, 16.924], [5.948, 7.937, 18.532], [1.956, 3.929, 18.554], [6.095, 4.018, 18.55], [2.096, 8.031, 18.538], [3.962, 1.912, 18.686], [-0.05, 5.924, 18.682], [0.048, 2.079, 18.677], [4.054, 6.082, 18.686], [7.606, 3.99, 20.615], [3.595, 8.001, 20.619], [2.024, 2.409, 20.623], [6.04, 6.441, 20.624], [6.043, 1.533, 20.452], [2.025, 5.56, 20.473], [0.458, 8.003, 20.467], [4.471, 3.986, 20.486], [-0.069, 1.917, 22.402], [3.959, 5.929, 22.409], [4.136, 1.994, 22.407], [0.109, 6.014, 22.408], [5.99, 3.892, 22.549], [1.966, 7.924, 22.535], [6.05, 8.082, 22.547], [2.042, 4.052, 22.537]]}, "structure_relaxed_in_r2scan": {"lattice_angstrom": [[8.029, 0.0, 0.0], [0.0, 8.029, 0.0], [-2.004, 1.969, 38.235]], "species": ["Pt", "Pt", "Pt", "Pt", "Pt", "Pt", "Pt", "Pt", "Ga", "Ga", "Ga", "Ga", "Pt", "Pt", "Pt", "Pt", "Pt", "Al", "Al", "Al", "Al", "Al", "As", "As", "As", "As", "Ga", "Ga", "Ga", "Ga", "As", "As", "As", "As", "Al", "Al", "Al", "Al", "As", "As", "As", "As", "Ga", "Ga", "Ga", "Ga", "As", "As", "As", "As", "Al", "Al", "Al", "Al", "As", "As", "As", "As", "Ga", "Ga", "Ga", "Ga", "As", "As", "As", "As", "Al", "Al", "Al", "Al", "As", "As", "As", "As", "Ga", "Ga", "Ga", "Ga", "As", "As", "As", "As", "Al", "Al", "Al", "Al", "Al", "Pt", "Pt", "Pt", "Pt", "Pt", "Ga", "Ga", "Ga", "Ga", "Pt", "Pt", "Pt", "Pt", "Pt", "Pt", "Pt", "Pt", "Ga", "Ga", "Ga", "Ga", "Pt", "Pt", "Pt", "Pt", "Pt", "Pt", "Pt", "Pt", "Pt", "Pt", "Pt", "Pt", "Pt", "Pt", "Pt", "Pt", "Ga", "Ga", "Ga", "Ga"], "cartesian_positions_angstrom": [[4.02, -0.001, -14.207], [0.003, 4.024, -14.305], [0.005, 8.043, -13.555], [4.014, 4.026, -13.605], [6.014, 6.026, -13.878], [2.018, 6.028, -13.869], [6.002, 2.025, -13.869], [2.035, 2.024, -13.885], [-0.004, 5.797, -12.381], [8.039, 2.255, -12.392], [4.017, 6.044, -12.227], [4.016, 2.016, -12.218], [2.477, 8.048, -11.812], [5.559, 0.015, -11.807], [6.142, 4.017, -11.627], [1.891, 4.026, -11.626], [8.034, 8.002, -10.748], [8.031, 4.02, -10.119], [2.052, 6.174, -10.158], [5.976, 6.166, -10.154], [5.979, 1.873, -10.149], [2.05, 1.878, -10.15], [-0.001, 6.106, -8.582], [8.028, 1.934, -8.581], [4.015, 2.017, -8.592], [4.012, 6.025, -8.594], [4.013, 4.021, -7.192], [4.015, 8.034, -7.204], [8.029, 4.016, -7.034], [8.029, 8.032, -6.967], [5.97, 0.0, -5.674], [5.983, 4.016, -5.684], [2.059, 0.0, -5.674], [2.045, 4.016, -5.683], [6.022, 6.022, -4.256], [6.022, 2.007, -4.256], [2.007, 6.022, -4.256], [2.007, 2.007, -4.256], [0.0, 6.022, -2.844], [0.0, 2.007, -2.844], [4.015, 6.022, -2.844], [4.015, 2.007, -2.844], [0.0, 0.0, -1.422], [0.0, 4.015, -1.422], [4.015, 0.0, -1.422], [4.015, 4.015, -1.422], [6.022, 0.0, 0.0], [6.022, 4.015, 0.0], [2.007, 0.0, 0.0], [2.007, 4.015, 0.0], [6.022, 6.022, 1.411], [6.022, 2.007, 1.411], [2.007, 6.022, 1.411], [2.007, 2.007, 1.411], [0.0, 6.022, 2.822], [0.0, 2.007, 2.822], [4.015, 6.022, 2.822], [4.015, 2.007, 2.822], [0.0, 0.0, 4.245], [0.0, 4.015, 4.245], [4.015, 0.0, 4.245], [4.015, 4.015, 4.245], [6.021, -0.008, 5.668], [6.019, 4.011, 5.664], [2.009, -0.0, 5.668], [2.01, 4.008, 5.665], [2.007, 2.004, 7.092], [6.021, 6.015, 7.09], [6.024, 2.002, 7.081], [2.004, 6.018, 7.081], [4.023, 2.034, 8.51], [4.006, 5.979, 8.508], [8.033, 5.976, 8.498], [8.024, 2.038, 8.499], [4.016, 8.02, 9.852], [-0.0, 8.022, 9.849], [4.016, 4.005, 10.011], [0.002, 4.007, 9.998], [2.004, 3.962, 11.392], [6.03, 4.044, 11.388], [2.022, 8.02, 11.405], [6.006, 8.016, 11.408], [2.082, 2.045, 13.024], [5.952, 5.952, 13.024], [2.11, 5.928, 12.896], [5.934, 2.078, 12.893], [0.002, 8.011, 13.083], [4.014, 8.004, 13.482], [7.944, 1.924, 14.492], [8.119, 6.065, 14.487], [4.046, 2.441, 14.524], [3.999, 5.54, 14.528], [1.942, 4.144, 15.116], [6.096, 3.841, 15.126], [5.91, 8.293, 15.224], [2.126, 7.736, 15.224], [6.027, 2.003, 17.082], [2.016, 1.954, 16.395], [6.022, 6.035, 16.402], [2.01, 5.99, 17.057], [0.008, 3.994, 16.689], [-0.002, 8.009, 16.744], [4.024, 8.006, 16.878], [4.013, 3.99, 16.823], [6.056, 7.919, 18.702], [2.008, 3.924, 18.695], [6.035, 4.058, 18.706], [1.987, 8.079, 18.698], [3.667, 1.999, 18.676], [-0.32, 5.972, 18.63], [0.345, 2.003, 18.633], [4.359, 5.972, 18.67], [8.04, 3.982, 20.547], [4.033, 8.006, 20.548], [2.01, 1.97, 20.929], [6.034, 6.001, 20.904], [6.023, 1.979, 20.181], [2.014, 6.001, 20.172], [-0.004, 8.01, 20.518], [4.014, 3.985, 20.561], [-0.324, 1.976, 22.467], [3.681, 5.998, 22.431], [4.35, 1.992, 22.473], [0.346, 6.005, 22.422], [6.033, 3.903, 22.366], [2.009, 7.942, 22.396], [6.025, 8.097, 22.376], [2.01, 4.051, 22.4]]}}], "notes_on_the_results": {"notes": ["in 1 of its 2 cells the two crystals have mixed, so the interface isn't abrupt: the barrier there is that of the mixed layer found, and not of the contact's own crystal and face, and the interface energy includes the heat of that reaction, as far as this thin cell and short search let it go", "the search could add or remove atoms at the chemical potentials given, as if from a reservoir, and the interface energy includes what that gained; had the two crystals been their only source, with pure elements left over or the alloy's proportions shifted, the same cells would give 0.43 J/m², or less if those elements reacted in turn", "along (001) this ordered alloy is a stack of pure planes, and the search tried only three of each face's four endings, so which parent compound's layer meets the contact, and a surplus of up to a plane, may come from that limit or from only a slight preference"]}, "run_times": ["structure search with the learned potential PET-MAD, 2 runs (126 to 128 atoms): 672 to 887 s each on 16 vCPUs (AMD EPYC).", "r²SCAN relaxation in our DFT code, 2 runs (126 to 128 atoms): 106 to 172 s each on 16 vCPUs (AMD EPYC).", "r²SCAN single point in our DFT code (126 atoms): 1,270 s on 16 vCPUs (Intel Xeon).", "r²SCAN single point in our DFT code (128 atoms): 223 s on 16 vCPUs (Intel Xeon)."]}